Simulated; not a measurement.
{"formula": "CuHg2BS4", "space_group": "I-4", "property": "point defect", "of": {"defect": "Mg on Cu's site"}, "method": {"name": "HSE06 supercell at one k-point, with the atoms held where r²SCAN left them after a search in PBEsol, and corrected for its size", "program": "VASP 6.6.1, with our DFT code for the band gap and the permittivities, and pydefect 0.10.1 for the correction"}, "notes": ["Only the nearest neighbours are listed, so longer bonds may be left out.", "A shallow level's depth isn't the hybrid's own, since the model takes its mass and permittivity from the study in r²SCAN.", "The remaining notes are on the crystal's structure and ground state.", "r²SCAN puts Cu's and Ag's filled d levels too high, so such a compound's gap is typically 0.6 to 1.1 eV too narrow, and can close."], "caution": "Some of these results are doubtful; see the notes after them.", "structure": {"cell": {"a": 5.493, "c": 10.195}, "sites": [["Cu", "2a", 0, 0, 0], ["Hg", "2b", 0, 0, 0.5], ["Hg", "2c", 0, 0.5, 0.25], ["B", "2d", 0, 0.5, 0.75], ["S", "8g", 0.1786, 0.2794, 0.8638]], "relaxed_in": "r²SCAN", "starting_structure": "a calculated one from the Alexandria database"}, "values": {"host_band_gap_eV": 1.25, "stable_charges": [1, 0], "further_charges_may_be_stable": true, "transition_levels": [{"charges": "+1/0", "above_valence_band_eV": 1.25, "below_conduction_band_eV": 0.0, "kind": "shallow donor"}]}, "ground_state": {"method": "r²SCAN", "program": "our DFT code", "energy_above_hull_meV_per_atom": 34, "magnetic_order": "none"}, "notes_on_the_results": {"notes": ["Charges from +1 to −1 were calculated, in a supercell of 48 atoms whose images lie 10.1 Å apart. There, at one mean-value k-point, away from Γ, VASP relaxed ten defect structures with PBEsol, and then, with r²SCAN, the best at each charge that the defect held. A relaxation stops, often at its first step in the second functional, once it is predicted to gain under 4 meV more in the first or 8 meV in the second, and that gain is counted. One that runs out of steps may have up to 50 meV left. The size correction (after Kumagai and Oba) uses a static permittivity of 17.2 to 19.8 by axis, from our DFT code's perturbation theory with r²SCAN. That functional gives this crystal a direct gap of only 0.44 eV, so the permittivity is a rough one, from a coarse k-mesh that avoids the points of high symmetry.", "VASP then ran HSE06 on two of the defect's structures and on the perfect cell, with the atoms held. Those are the states that were stable in r²SCAN or might become so, and the hybrid hasn't tested any other charge. The valence-band top is the perfect cell's highest level, moved by r²SCAN's step from its k-point to the true top, and the gap of 1.3 eV is HSE06's by our DFT code. These values leave out spin–orbit coupling, which hardly changes the ground state's gap.", "As the Fermi level rises through the gap, the defect's charge goes from +1 to 0. (+1/0) is shallow: no deeper state of its electron was found, and a hydrogen-like model with a calculated band mass of 0.14 free-electron masses binds it by under 0.01 eV. No negative state was found to be stable in the gap.", "Counting from the valence-band top, the study from r²SCAN's energies, in the same gap, has (+1/0) shallow, under 0.01 eV from the conduction-band bottom by a hydrogen-like model.", "At a charge of +1, it has 4 S at 2.41 Å, where Cu had 4 S at 2.29 Å.", "In HSE06 some of the charge is in a band at a charge of 0, so that state is left out.", "At a charge of −1 the extra electrons spread widely from each of the search's usual starting structures that settled in PBEsol, whose conduction band lies too low. So four distorted starting structures were relaxed again at a k-point where that band lies 0.67 eV higher. None gave a settled structure with those electrons localised in the gap. A DX centre isn't ruled out.", "These further numbers aren't settled. A state at a charge of 0 isn't counted, since some of the charge is in a band. If it is counted, then by HSE06's own states, at +1 and 0, (+1/0) lies 0.32 eV inside the conduction band. The energy of so spread an electron depends on the cell. At its one k-point, the perfect crystal's lowest empty level lies 0.59 eV above the conduction-band bottom, and the electron gains up to 0.14 eV by exchange with itself."], "on_the_method": {"known_error": "Twenty donors' levels were 0.13 eV from measured ones on average, but the eight deeper than 0.1 eV were 0.3 off and the worst 1.2."}}, "run_times": {"this_property": ["Our DFT code, HSE06 single point with band energies (8 atoms, 5×5×5 k-mesh, bands at 2 k-points): 1.9 min on 16 vCPUs (Intel Xeon).", "Our DFT code, r²SCAN single point with band energies (8 atoms, 128 k-points, bands at 4 k-points): 4 s on 4 vCPUs (AMD EPYC 9R45).", "Our DFT code, r²SCAN DFPT permittivity and Born charges with their ground state (8 atoms, 4×4×4 k-mesh): 3.5 min on 4 vCPUs (AMD EPYC 9R14).", "Our DFT code, r²SCAN DFPT Γ-point phonons with their ground state (8 atoms, 4×4×4 k-mesh): 15 min on 4 vCPUs (AMD EPYC 9R45).", "pydefect, finite-size charge corrections, 10 runs: 2 s each on 4 vCPUs (Intel Xeon), summing to 20 s.", "Its runs, timed or not, include those on the perfect crystal, and the semilocal search for the defect's structures."]}}